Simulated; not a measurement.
{"property": "core-level binding energies and their shifts (XPS)", "surface": "bare TiN(100)", "species": "What this step leaves on the surface.", "step": "Dissociative adsorption, on bare TiN(100): InMe₃ dissociates at its bond to Me", "equation": "InMe₃ → InMe₂* + Me*", "notation": "A star marks what is bound to the surface. Me is methyl.", "molecules": ["InMe₃, trimethylindium (TMIn)"], "structure_from": "r²SCAN+rVV10 in our DFT code relaxed it, after a search with a learned potential. In that functional the step's energy is -1.31 eV, where a negative one is downhill. That doesn't show that the step occurs, and the product may have lower forms.", "series": ["Core levels after a step on several surfaces: InMe₃ dissociates at its bond to Me, changing the surface", "Core levels after a step on bare TiN(100): MMe₃ dissociates at its bond to Me, changing the central atom M", "Core levels after a step on bare TiN(100): InMe₃ loses one Me after another, the first as it arrives from the gas, changing the number of ligands already lost"], "slab": "The slab was cut from the bulk crystal, with 4 atomic layers. The lowest 2 are held at the bulk's places. Here its cell has 52 Ti, 52 N, In, 3 C and 9 H in all, on 1.16 nm², which makes 0.86 of the added species per nm².", "definition": "A binding energy is the energy that takes one electron out of that atom's core shell, with the other electrons relaxed and the nuclei held, as in the main line of an X-ray photoelectron spectrum (XPS). It counts from the Fermi level. For a shift from a gas, the clean face's work function is added. A shift is this line less the other, so that a positive one is a higher binding energy. Its initial-state part is the change in the depth of the shell's Kohn–Sham level without a hole, and its final-state part is the rest, which is negative where the hole is better screened. Satellites, multiplets and vibrations are left out.", "method": "Plane-wave PAW DFT in VASP 6.6.1, in r²SCAN, RPBE and PBEsol, all on that one structure, with a cutoff of 450 eV, real-space projectors, Gaussian smearing of 0.15 eV, a Γ-centred 3×3 mesh, and the Coulomb kernel cut off across the vacuum. The PAW files are Ti_sv, N_GW, In_d, C and H. Each energy is the difference of two self-consistent total energies, with and without the hole (ΔSCF). The hole is spherical and has no spin, and the rest of the core is frozen. The runs have no spin. The electron goes to the Fermi level. Our own classical correction, for a charge and its mirror image with the calculated dipole, takes out the repulsion of the hole's periodic images. Charges are Bader's, from critic2, and count the hole's own. They're only a rough guide to a shift, since a hole makes its atom's basin swell, and the border between two atoms of one element moves easily. So a species' gain of Bader electrons overstates what the hole draws from the slab, most of all where its atom is bonded to the surface. A bond here is a distance within about 0.4 Å of the sum of two covalent radii.", "scale": "The calculation gives only differences, so each functional is made to match one measured line of each element, which no shift depends on: In 3d5/2 at 443.9 eV from the Fermi level in indium (as given by the X-Ray Data Booklet); C 1s at 290.84 eV in CH4 gas (as given by Wang and Chong, 2025); Ti 2p3/2 at 453.8 eV from the Fermi level in titanium (as given by the X-Ray Data Booklet); N 1s at 405.52 eV in NH3 gas (as given by Jana and Herbert, 2023).", "known_errors": "Our lab check was on faces of metals, clean and with atoms or small molecules. r²SCAN missed 19 measured shifts of the substrate's own top atoms by 0.07 eV on average, or 20% of their mean size (RPBE by 0.06 eV and PBEsol by 0.06 eV), and by 0.1 at most, and had the right sign in 15 of the 15 of 0.2 eV or more. It missed 34 binding energies by 0.20 eV on average, or 0.05% (RPBE by 0.26 eV and PBEsol by 0.27 eV), and by 0.7 at most. In a change of those from one species or surface to another it missed by 0.29 eV, or 23% of the changes' mean size. That met our own marks. It had no case like this one, with such a species on this sort of substrate, so these values' errors may be larger. The scale of In and Ti is set in a metallic crystal, and carries over to other materials less well. On such scales r²SCAN's binding energies of gases were off from measurements by -0.1 to +0.1 eV for Sn, -1.2 to -0.3 eV for Ti, -1.1 to -0.3 eV for Cr, +0.3 to +0.4 eV for Fe and +0.2 to +0.9 eV for Co (at most 0.3%), and no other element was tested. A distance between such a line and another element's has that error too, and shifts between like compounds should be surer. On the molecules by which we chose the PAW files, r²SCAN's shifts differed on average from those of all-electron PySCF, whose whole core relaxes, by 0.04 eV for In (2%; 3 molecules; 0.08 eV in the final-state part alone), 0.05 eV for C (1%; 10 molecules; 0.03 eV in the final-state part alone), 0.09 eV for Ti (3%; 3 molecules; 0.10 eV in the final-state part alone) and 0.04 eV for N (1%; 8 molecules; 0.02 eV in the final-state part alone). In tests on Al, Cu or Ru, a line moved by 0.02 eV on average and 0.07 at most with the holes twice as far apart, at the same coverage (6 holes, in PBEsol); by 0.01 eV on average and 0.02 at most with a finer k-mesh (6 holes, in PBEsol); by 0.04 eV on average and 0.14 at most with a cutoff of 600 eV and exact projectors (6 holes, in r²SCAN). At the top of a tall species the holes' distance moved one by 0.11 eV. No thicker slab of a metal was tested. No shift of a surface species from a free molecule was checked against measurements, and such a one also has the error of the face's vacuum level. The lines are for this coverage, and include the field of the species in the other cells. In three PBEsol tests outside metals, a quarter of the coverage moved a line by 0.14 to 0.37 eV, or 14 to 27% of the species' change to the vacuum level. A line also depends on its structure: bonds 0.02 Å shorter moved one molecule's Hf 4f by 0.22 eV.", "substrate": {"about": "Its own lines are of a hole in a supercell of 128 atoms of the bulk crystal, at the slab's calculated lattice. The scales' crystals have lattices of their own, so even a pure metal's line can differ a little from the one that sets its scale.", "binding_energy_eV": {"Ti 2p3/2": {"r²SCAN": 454.73, "RPBE": 454.75, "PBEsol": 454.76}, "N 1s": {"r²SCAN": 397.22, "RPBE": 397.22, "PBEsol": 397.43}}, "clean_face's_work_function_eV": {"r²SCAN": 2.71, "RPBE": 2.63, "PBEsol": 2.91}, "work_function_with_the_species_in_r²SCAN_eV": 3.6}, "lines": [{"line": "In 3d5/2", "atom": "In1", "which_is": "In in C2H6In, bonded to 2 C, and to N of the surface", "atoms_like_it_with_itself": 1, "bond_lengths_ang": {"C": [2.32, 2.33], "surface N": [2.36]}, "height_over_the_clean_face's_outermost_heavy_atom_ang": 2.3, "binding_energy_eV": {"r²SCAN": 443.96, "RPBE": 443.9, "PBEsol": 443.89}, "shifts": [{"from": "free InMe3's In bonded to 3 C", "eV": {"r²SCAN": -3.82, "RPBE": -3.88, "PBEsol": -3.7}, "initial-state_part_in_r²SCAN_eV": -1.13, "final-state_part_in_r²SCAN_eV": -2.69}], "in_r²SCAN": {"bader_charge_without_and_with_the_hole_e": [0.53, 0.86], "species'_gain_of_bader_electrons_with_the_hole": 0.65, "correction_for_the_hole's_images_already_included_eV": -0.02}}, {"line": "C 1s", "atom": "C2", "which_is": "C in CH3, bonded to 3 H, and to Ti of the surface", "atoms_like_it_with_itself": 1, "bond_lengths_ang": {"H": [1.1, 1.1, 1.1], "surface Ti": [2.15]}, "height_over_the_clean_face's_outermost_heavy_atom_ang": 2.3, "binding_energy_eV": {"r²SCAN": 282.96, "RPBE": 282.95, "PBEsol": 282.95}, "shifts": [{"from": "free InMe3's C bonded to 3 H and In", "eV": {"r²SCAN": -3.68, "RPBE": -3.75, "PBEsol": -3.62}, "initial-state_part_in_r²SCAN_eV": -1.58, "final-state_part_in_r²SCAN_eV": -2.1}], "in_r²SCAN": {"bader_charge_without_and_with_the_hole_e": [-0.44, -1.21], "species'_gain_of_bader_electrons_with_the_hole": 0.57, "correction_for_the_hole's_images_already_included_eV": -0.04}}, {"line": "C 1s", "atom": "C3", "which_is": "C in C2H6In, bonded to 3 H and In, and to Ti of the surface", "atoms_like_it_with_itself": 2, "bond_lengths_ang": {"H": [1.09, 1.1, 1.1], "In": [2.32], "surface Ti": [2.55]}, "height_over_the_clean_face's_outermost_heavy_atom_ang": 2.5, "binding_energy_eV": {"r²SCAN": 283.66, "RPBE": 283.65, "PBEsol": 283.7}, "shifts": [{"from": "free InMe3's C bonded to 3 H and In", "eV": {"r²SCAN": -2.98, "RPBE": -3.05, "PBEsol": -2.87}, "initial-state_part_in_r²SCAN_eV": -0.62, "final-state_part_in_r²SCAN_eV": -2.36}], "in_r²SCAN": {"bader_charge_without_and_with_the_hole_e": [-0.47, -1.26], "species'_gain_of_bader_electrons_with_the_hole": 0.53, "correction_for_the_hole's_images_already_included_eV": -0.03}}, {"line": "Ti 2p3/2", "atom": "Ti4", "which_is": "surface Ti bonded to 5 N, and to C of the species", "atoms_like_it_with_itself": 3, "bond_lengths_ang": {"N": [2.1, 2.11, 2.12, 2.12, 2.13], "species C": [2.51]}, "height_over_the_clean_face's_outermost_heavy_atom_ang": 0.0, "binding_energy_eV": {"r²SCAN": 455.03, "RPBE": 455.0, "PBEsol": 454.99}, "shifts": [{"from": "the substrate's own line", "eV": {"r²SCAN": 0.3, "RPBE": 0.24, "PBEsol": 0.24}, "initial-state_part_in_r²SCAN_eV": 0.41, "final-state_part_in_r²SCAN_eV": -0.11}], "in_r²SCAN": {"bader_charge_without_and_with_the_hole_e": [1.88, 1.49], "correction_for_the_hole's_images_already_included_eV": 0.0}}, {"line": "N 1s", "atom": "N5", "which_is": "surface N bonded to 5 Ti, and to In of the species", "atoms_like_it_with_itself": 1, "bond_lengths_ang": {"Ti": [2.07, 2.12, 2.13, 2.16, 2.17], "species In": [2.36]}, "height_over_the_clean_face's_outermost_heavy_atom_ang": -0.1, "binding_energy_eV": {"r²SCAN": 396.93, "RPBE": 396.94, "PBEsol": 397.17}, "shifts": [{"from": "the substrate's own line", "eV": {"r²SCAN": -0.29, "RPBE": -0.28, "PBEsol": -0.26}, "initial-state_part_in_r²SCAN_eV": -0.19, "final-state_part_in_r²SCAN_eV": -0.1}], "in_r²SCAN": {"bader_charge_without_and_with_the_hole_e": [-1.75, -1.48], "correction_for_the_hole's_images_already_included_eV": 0.0}}], "agreement_of_the_functionals": {"shifts_whose_sign_they_agree_on": 5, "shifts_whose_sign_they_disagree_on": 0, "their_mean_span": "0.12 eV, or 5% of the shifts' mean size"}, "clean_face's_top_atoms'_binding_energies_in_r²SCAN_eV": ["N bonded to 5 Ti, 0.0 Å deep: 396.83", "Ti bonded to 5 N, 0.2 Å deep: 454.80", "N bonded to 6 Ti, 2.2 Å deep: 397.44", "Ti bonded to 6 N, 2.2 Å deep: 454.55"], "structure": {"about": "In Å, with z along the outward normal. The atoms with lines are numbered, and the rest of the species and the slab's nearest atoms follow.", "cell_ang": [[10.77, 0.0, 0.0], [0.0, 10.77, 0.0], [0.0, 0.0, 20.0]], "atoms": ["In1 0.00 0.00 0.00", "C2 -6.28 -1.37 0.03", "C3 0.58 -2.23 0.24", "Ti4 -2.15 -0.56 -2.29", "N5 -0.07 -0.16 -2.35", "C -2.29 -0.42 0.20", "H -2.78 0.52 0.46", "H -3.04 -1.06 -0.28", "H -2.10 -0.97 1.14", "H -5.37 -0.91 0.42", "H -6.36 -2.38 0.45", "H -7.13 -0.79 0.40", "H 1.66 -2.33 0.41", "H 0.09 -2.27 1.22", "H 0.22 -3.16 -0.24", "Ti -0.06 -0.16 -4.42", "N -2.13 -0.56 -4.39", "N -4.22 -0.98 -2.34", "N -2.55 1.52 -2.29", "Ti 0.34 -2.25 -2.30", "N -1.73 -2.65 -2.27", "Ti -6.28 -1.40 -2.12", "Ti -0.45 1.96 -2.38", "Ti 2.05 0.29 -2.40", "N 0.78 -4.30 -2.31", "N -8.33 -1.81 -2.31", "N 0.36 -2.22 -4.39", "N -0.47 1.92 -4.41", "N 2.01 0.27 -4.41", "Ti -2.53 1.48 -4.42", "Ti -1.71 -2.61 -4.41", "Ti -4.63 1.10 -2.43", "Ti -3.79 -3.06 -2.43", "Ti -4.22 -0.98 -4.43", "N 4.91 -3.47 -2.30", "N 1.61 2.36 -2.32", "Ti -1.31 -4.72 -2.43", "N 4.08 0.69 -2.29", "Ti 2.85 -3.88 -2.43"]}, "run_times": ["the ground state of a slab in VASP, in PBEsol and then RPBE and then r²SCAN (117 atoms): 2,335 s on 16 vCPUs (Intel Xeon).", "a core hole of a slab in VASP, in PBEsol and then RPBE and then r²SCAN, 5 runs (117 atoms): 2,019 to 4,327 s each on 16 vCPUs (AMD EPYC, Intel Xeon)."]}